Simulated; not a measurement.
{"formula": "Tl3Cd2MnF9", "space_group": "P-3m1", "property": "effective masses", "method": {"name": "r²SCAN+U without spin–orbit coupling or phonons, as the bare bands' conductivity masses, averaged over each edge's carriers at 300 K", "program": "The DFT code and BoltzTraP2 26.3.1", "known_error": "We have no test on magnets, whose masses depend strongly on the functional and the U."}, "notes": ["A carrier's mass is the harmonic mean over directions.", "The distance to the next band is the least at one k-point, among the states within 0.1 eV of the edge.", "The masses are averaged over magnetic domains.", "Spin–orbit coupling on its heavy atoms can change the masses markedly.", "The moments are held in their order, which a real crystal may have lost at 300 K. Another order, even of nearly the same energy, can halve or double a heavy mass.", "These masses can depend strongly on the U, and with the same U two codes differed by a quarter in one of our tests. Real carriers in such a crystal may hop as small polarons, which are left out.", "The remaining notes are on the crystal's structure and ground state.", "In our tests on five chlorides and bromides, the gap in r²SCAN with a U was up to 1.5 eV too narrow. We have tested no fluoride, whose gap may be several eV too narrow.", "With spin–orbit coupling a gap in r²SCAN+U is usually too narrow, so it needn't be nearer the real one than the gap without.", "r²SCAN+U can choose the wrong magnetic order, or give one to a crystal that really has none."], "caution": "The crystal's structure or ground state is in some doubt; see the notes after the results.", "values": {"electron_mass_mₑ": 0.6, "electron_density_of_states_mass_mₑ": 1.3, "effective_density_of_conduction_states_at_300_K_per_cm3": 3.6e+19, "distance_to_the_next_conduction_band_of_its_spin_eV": 0.43, "hole_mass_mₑ": 2.8, "hole_masses_by_direction_mₑ": {"in the ab plane": 2.3, "along c": 4.8}, "hole_density_of_states_mass_mₑ": 4.3, "effective_density_of_valence_states_at_300_K_per_cm3": 2.2e+20, "distance_to_the_next_valence_band_of_its_spin_eV": 0.09}, "structure": {"cell": {"a": 6.153, "c": 7.534}, "sites": [["Tl", "1a", 0, 0, 0], ["Tl", "2d", "1/3", "2/3", 0.3301], ["Cd", "2d", "1/3", "2/3", 0.8254], ["Mn", "1b", 0, 0, 0.5], ["F", "3e", 0.5, 0, 0], ["F", "6i", 0.1615, 0.8385, 0.6605]], "relaxed_in": "r²SCAN+U (U = 1.7 eV on Mn)", "starting_structure": "a calculated one from the Alexandria database"}, "ground_state": {"method": "r²SCAN+U", "program": "dft", "energy_above_hull_meV_per_atom": 3, "magnetic_order": "antiferromagnetic"}, "notes_on_the_results": {"notes": ["The magnetic cell is twice as large as the crystal's primitive cell. That folds the bands, so the next band can be the same one, brought from another wavevector.", "The remaining notes are on the crystal's structure and ground state.", "The ground state's band edges weren't searched for again with spin–orbit coupling, so its gap with that may be too wide."]}, "run_times": {"this_property": ["r²SCAN+U single point with band energies, 7 runs (30 atoms, 72 k-points, spin-polarised): from 21 s (bands at 36 k-points) to 3.8 min (bands at 320 k-points) on 16 vCPUs, summing to 11 min.", "BoltzTraP2, band interpolation and Boltzmann transport (30 atoms, 8 bands, 587 irreducible k-points): 28 s on 4 vCPUs (AMD EPYC).", "Together these used 3.1 vCPU-hours."]}}